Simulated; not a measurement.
{"formula": "Cs2AuHCl6", "space_group": "I4/mmm", "property": "band gap", "method": {"name": "HSE06, without phonons or spin–orbit coupling, but for the values that name the coupling", "program": "dft", "known_error": "In our one test on a compound with trivalent Cu, Ag or Au, the mixed-valent AgO, HSE06's gap was a few tenths of an eV narrower than the measured one, though it often overstates other metals' gaps between d levels."}, "notes": ["If this gap lies between the filled and the empty d levels of Au, excitations within that shell can absorb light far below it.", "The change that spin–orbit coupling makes to the gap is from HSE06 made self-consistent with it.", "Coordinates of k are in the reciprocal axes of the conventional cell."], "structure": {"cell": {"a": 7.546, "c": 9.658}, "sites": [["Cs", "4d", 0, 0.5, 0.25], ["Au", "2a", 0, 0, 0], ["H", "2b", 0, 0, 0.5], ["Cl", "4e", 0, 0, 0.3378], ["Cl", "8h", 0.2157, 0.2157, 0]], "relaxed_in": "r²SCAN+rVV10", "starting_structure": "a calculated one, made by putting other elements into a structure from the Materials Project or the Crystallography Open Database and relaxing it with the learned potential PET-OMat"}, "values": {"band_gap_eV": 2.75, "gap_type": "indirect", "valence_top_at": "zone-boundary point k = (0.5, 0, 0.5)", "conduction_bottom_at": "zone-boundary point k = (0.5, 0.5, 0.5)", "least_direct_gap_eV": 2.79, "least_direct_gap_at": "zone-boundary point k = (0.5, 0.5, 0.5)", "band_gap_with_spin_orbit_eV": 2.78, "gap_type_with_spin_orbit": "indirect, but nearly direct", "least_direct_gap_with_spin_orbit_eV": 2.8}, "ground_state": {"method": "r²SCAN+rVV10", "program": "dft", "energy_above_hull_meV_per_atom": 0, "band_gap_eV": 1.92, "band_gap_with_spin_orbit_eV": 1.91, "magnetic_order": "none"}, "notes_on_the_results": {"notes": ["In hindsight, the test on AgO probably shows no error of HSE06's."]}, "run_times": {"this_property": ["HSE06 single point with band energies, 2 runs (10 atoms): 7 s (16 k-points, bands at 2 k-points) and 20 s (45 k-points, bands at 5 k-points) on 16 vCPUs (AMD EPYC).", "HSE06+SOC single point with band energies (10 atoms, 16 k-points, bands at 2 k-points): 48 s on 16 vCPUs (AMD EPYC).", "Together these used 20 vCPU-minutes."]}}